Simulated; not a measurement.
{"series": "A molecule breaks one of a surface atom's bonds (the etchant: HF; the proton's relay: none; the surface: Si(111), with one H on each top Si atom; the site: 1; the atom's end groups at first: (OH); the kind of bond: one to the solid; the earlier steps' gas: H₂O)", "what_changes": "the number of earlier steps on that atom", "about": "These values are gathered from the members' own records, and the series may have further members that aren't given here. A pair of members is compared in the methods that have both. The methods disagree on it if two put it in opposite orders, each by more than any stated margin, and it's otherwise too close to tell if one is within that margin. Signs are counted likewise. A percentage is null where the mean size is within the margin. Agreement between methods doesn't show that they're right.", "quantities": [{"quantity": "the barrier from the lowest earlier minimum on the surface to the saddle, in eV", "methods_and_checks": ["Plane-wave PAW DFT on slabs in the DFT code, with no zero-point terms. A learned potential proposed the structures, r²SCAN+rVV10 converged them, and any other method is a single point on those. Where 17 saddles from the same search were set against experiments, mostly for small molecules on silicon and metals, r²SCAN+rVV10's energy from the gas was off by 0.38 eV on average (70% of their mean size), and too low in 16. Against seven measured activation energies of eliminations from silanes, halodisilanes and germanes in the gas, r²SCAN+rVV10 with zero-point terms was off by 0.18 eV on average (8%), and missed our mark on the changes between like reactions (0.28 eV off, or about 100% of their mean size). On those molecules ωB97M-V (7%) and CCSD(T) (5%) met our marks. The highest step of one atom's removal didn't predict the measured activation energies of eight whole etches of Si and SiO₂, and missed our mark. Three of those, all by halogens or their atoms, had a stage for which no path to a stable product was found, and the other five were off by 0.8 eV on average (about 80%). RPBE has no dispersion term, so can put a state that dispersion binds, as it does a large adsorbed molecule, far too high. The methods' agreement is therefore also counted without it. A value “on a cluster” is a hybrid's on the slab, corrected to the named method on a cluster that is cut from it, and so isn't independent of that hybrid's."], "members": [{"member": "1, (*Si)₂Si(OH)₂, bond to *Si (a back bond)", "note": "A proton is held on the way by the surface's own O, so the surface helps this path as a base or a relay would. ", "r²SCAN+rVV10": 1.31, "CCSD(T) on a cluster": 1.43, "HSE06-D3(BJ)": 1.36, "rev-vdW-DF2": 1.32, "RPBE": 1.47, "ωB97M-V on a cluster": 1.31}, {"member": "2, (*Si)Si(OH)₃, bond to *Si (a back bond)", "note": "Earlier steps left its group in a pit, and the value includes the relief of any strain there. A proton is held on the way by the surface's own O, so the surface helps this path as a base or a relay would. ", "r²SCAN+rVV10": 1.29, "CCSD(T) on a cluster": 1.46, "HSE06-D3(BJ)": 1.37, "rev-vdW-DF2": 1.27, "RPBE": 1.36, "ωB97M-V on a cluster": 1.38}], "agreement": {"margin": 0.03, "all methods but CCSD(T) on a cluster and RPBE and ωB97M-V on a cluster": {"on_each_member's_sign": {"agree": 2, "disagree": 0}, "on_each_pair's_order": {"agree": 0, "disagree": 0, "too_close_to_tell": 1}}, "all methods": {"on_each_member's_sign": {"agree": 2, "disagree": 0}, "on_each_pair's_order": {"agree": 0, "disagree": 1}}, "HSE06-D3(BJ) against r²SCAN+rVV10": {"on_each_member's_sign": {"agree": 2, "disagree": 0}, "on_each_pair's_order": {"agree": 0, "disagree": 0, "too_close_to_tell": 1}, "mean_difference": 0.065, "mean_absolute_difference_as_percent_of_the_mean_size": 5.0, "mean_absolute_difference_in_changes_between_members_as_percent_of_their_mean_size": null}, "rev-vdW-DF2 against r²SCAN+rVV10": {"on_each_member's_sign": {"agree": 2, "disagree": 0}, "on_each_pair's_order": {"agree": 0, "disagree": 0, "too_close_to_tell": 1}, "mean_difference": -0.005, "mean_absolute_difference_as_percent_of_the_mean_size": 1.2, "mean_absolute_difference_in_changes_between_members_as_percent_of_their_mean_size": null}, "CCSD(T) on a cluster against r²SCAN+rVV10": {"on_each_member's_sign": {"agree": 2, "disagree": 0}, "on_each_pair's_order": {"agree": 0, "disagree": 0, "too_close_to_tell": 1}, "mean_difference": 0.145, "mean_absolute_difference_as_percent_of_the_mean_size": 11.2, "mean_absolute_difference_in_changes_between_members_as_percent_of_their_mean_size": null}, "RPBE against r²SCAN+rVV10": {"on_each_member's_sign": {"agree": 2, "disagree": 0}, "on_each_pair's_order": {"agree": 0, "disagree": 0, "too_close_to_tell": 1}, "mean_difference": 0.115, "mean_absolute_difference_as_percent_of_the_mean_size": 8.8, "mean_absolute_difference_in_changes_between_members_as_percent_of_their_mean_size": null}, "ωB97M-V on a cluster against r²SCAN+rVV10": {"on_each_member's_sign": {"agree": 2, "disagree": 0}, "on_each_pair's_order": {"agree": 0, "disagree": 0, "too_close_to_tell": 1}, "mean_difference": 0.045, "mean_absolute_difference_as_percent_of_the_mean_size": 3.5, "mean_absolute_difference_in_changes_between_members_as_percent_of_their_mean_size": null}}}, {"quantity": "the largest rise on the whole way from the reactants to the products, any desorption included, in eV", "methods_and_checks": ["Plane-wave PAW DFT on slabs in the DFT code, with no zero-point terms. A learned potential proposed the structures, r²SCAN+rVV10 converged them, and any other method is a single point on those. Where 17 saddles from the same search were set against experiments, mostly for small molecules on silicon and metals, r²SCAN+rVV10's energy from the gas was off by 0.38 eV on average (70% of their mean size), and too low in 16. Against seven measured activation energies of eliminations from silanes, halodisilanes and germanes in the gas, r²SCAN+rVV10 with zero-point terms was off by 0.18 eV on average (8%), and missed our mark on the changes between like reactions (0.28 eV off, or about 100% of their mean size). On those molecules ωB97M-V (7%) and CCSD(T) (5%) met our marks. The highest step of one atom's removal didn't predict the measured activation energies of eight whole etches of Si and SiO₂, and missed our mark. Three of those, all by halogens or their atoms, had a stage for which no path to a stable product was found, and the other five were off by 0.8 eV on average (about 80%). RPBE has no dispersion term, so can put a state that dispersion binds, as it does a large adsorbed molecule, far too high. The methods' agreement is therefore also counted without it. A value “on a cluster” is a hybrid's on the slab, corrected to the named method on a cluster that is cut from it, and so isn't independent of that hybrid's."], "members": [{"member": "1, (*Si)₂Si(OH)₂, bond to *Si (a back bond)", "note": "A proton is held on the way by the surface's own O, so the surface helps this path as a base or a relay would. ", "r²SCAN+rVV10": 1.31, "CCSD(T) on a cluster": 1.43, "HSE06-D3(BJ)": 1.36, "rev-vdW-DF2": 1.32, "RPBE": 1.47, "ωB97M-V on a cluster": 1.31}, {"member": "2, (*Si)Si(OH)₃, bond to *Si (a back bond)", "note": "Earlier steps left its group in a pit, and the value includes the relief of any strain there. A proton is held on the way by the surface's own O, so the surface helps this path as a base or a relay would. ", "r²SCAN+rVV10": 1.29, "CCSD(T) on a cluster": 1.46, "HSE06-D3(BJ)": 1.37, "rev-vdW-DF2": 1.27, "RPBE": 1.36, "ωB97M-V on a cluster": 1.38}], "agreement": {"margin": 0.03, "all methods but CCSD(T) on a cluster and RPBE and ωB97M-V on a cluster": {"on_each_member's_sign": {"agree": 2, "disagree": 0}, "on_each_pair's_order": {"agree": 0, "disagree": 0, "too_close_to_tell": 1}}, "all methods": {"on_each_member's_sign": {"agree": 2, "disagree": 0}, "on_each_pair's_order": {"agree": 0, "disagree": 1}}, "HSE06-D3(BJ) against r²SCAN+rVV10": {"on_each_member's_sign": {"agree": 2, "disagree": 0}, "on_each_pair's_order": {"agree": 0, "disagree": 0, "too_close_to_tell": 1}, "mean_difference": 0.065, "mean_absolute_difference_as_percent_of_the_mean_size": 5.0, "mean_absolute_difference_in_changes_between_members_as_percent_of_their_mean_size": null}, "rev-vdW-DF2 against r²SCAN+rVV10": {"on_each_member's_sign": {"agree": 2, "disagree": 0}, "on_each_pair's_order": {"agree": 0, "disagree": 0, "too_close_to_tell": 1}, "mean_difference": -0.005, "mean_absolute_difference_as_percent_of_the_mean_size": 1.2, "mean_absolute_difference_in_changes_between_members_as_percent_of_their_mean_size": null}, "CCSD(T) on a cluster against r²SCAN+rVV10": {"on_each_member's_sign": {"agree": 2, "disagree": 0}, "on_each_pair's_order": {"agree": 0, "disagree": 0, "too_close_to_tell": 1}, "mean_difference": 0.145, "mean_absolute_difference_as_percent_of_the_mean_size": 11.2, "mean_absolute_difference_in_changes_between_members_as_percent_of_their_mean_size": null}, "RPBE against r²SCAN+rVV10": {"on_each_member's_sign": {"agree": 2, "disagree": 0}, "on_each_pair's_order": {"agree": 0, "disagree": 0, "too_close_to_tell": 1}, "mean_difference": 0.115, "mean_absolute_difference_as_percent_of_the_mean_size": 8.8, "mean_absolute_difference_in_changes_between_members_as_percent_of_their_mean_size": null}, "ωB97M-V on a cluster against r²SCAN+rVV10": {"on_each_member's_sign": {"agree": 2, "disagree": 0}, "on_each_pair's_order": {"agree": 0, "disagree": 0, "too_close_to_tell": 1}, "mean_difference": 0.045, "mean_absolute_difference_as_percent_of_the_mean_size": 3.5, "mean_absolute_difference_in_changes_between_members_as_percent_of_their_mean_size": null}}}, {"quantity": "the saddle's energy from the gas, in eV", "methods_and_checks": ["Plane-wave PAW DFT on slabs in the DFT code, with no zero-point terms. A learned potential proposed the structures, r²SCAN+rVV10 converged them, and any other method is a single point on those. Where 17 saddles from the same search were set against experiments, mostly for small molecules on silicon and metals, r²SCAN+rVV10's energy from the gas was off by 0.38 eV on average (70% of their mean size), and too low in 16. Against seven measured activation energies of eliminations from silanes, halodisilanes and germanes in the gas, r²SCAN+rVV10 with zero-point terms was off by 0.18 eV on average (8%), and missed our mark on the changes between like reactions (0.28 eV off, or about 100% of their mean size). On those molecules ωB97M-V (7%) and CCSD(T) (5%) met our marks. The highest step of one atom's removal didn't predict the measured activation energies of eight whole etches of Si and SiO₂, and missed our mark. Three of those, all by halogens or their atoms, had a stage for which no path to a stable product was found, and the other five were off by 0.8 eV on average (about 80%). RPBE has no dispersion term, so can put a state that dispersion binds, as it does a large adsorbed molecule, far too high. The methods' agreement is therefore also counted without it. A value “on a cluster” is a hybrid's on the slab, corrected to the named method on a cluster that is cut from it, and so isn't independent of that hybrid's."], "members": [{"member": "1, (*Si)₂Si(OH)₂, bond to *Si (a back bond)", "note": "A proton is held on the way by the surface's own O, so the surface helps this path as a base or a relay would. ", "r²SCAN+rVV10": 0.79, "CCSD(T) on a cluster": 0.97, "HSE06-D3(BJ)": 0.86, "rev-vdW-DF2": 0.83, "RPBE": 1.18, "ωB97M-V on a cluster": 0.82}, {"member": "2, (*Si)Si(OH)₃, bond to *Si (a back bond)", "note": "Earlier steps left its group in a pit, and the value includes the relief of any strain there. A proton is held on the way by the surface's own O, so the surface helps this path as a base or a relay would. ", "r²SCAN+rVV10": 0.74, "CCSD(T) on a cluster": 0.99, "HSE06-D3(BJ)": 0.86, "rev-vdW-DF2": 0.76, "RPBE": 1.07, "ωB97M-V on a cluster": 0.87}], "agreement": {"margin": 0.03, "all methods but CCSD(T) on a cluster and RPBE and ωB97M-V on a cluster": {"on_each_member's_sign": {"agree": 2, "disagree": 0}, "on_each_pair's_order": {"agree": 0, "disagree": 0, "too_close_to_tell": 1}}, "all methods": {"on_each_member's_sign": {"agree": 2, "disagree": 0}, "on_each_pair's_order": {"agree": 0, "disagree": 1}}, "HSE06-D3(BJ) against r²SCAN+rVV10": {"on_each_member's_sign": {"agree": 2, "disagree": 0}, "on_each_pair's_order": {"agree": 0, "disagree": 0, "too_close_to_tell": 1}, "mean_difference": 0.095, "mean_absolute_difference_as_percent_of_the_mean_size": 12.4, "mean_absolute_difference_in_changes_between_members_as_percent_of_their_mean_size": 100.0}, "rev-vdW-DF2 against r²SCAN+rVV10": {"on_each_member's_sign": {"agree": 2, "disagree": 0}, "on_each_pair's_order": {"agree": 1, "disagree": 0}, "mean_difference": 0.03, "mean_absolute_difference_as_percent_of_the_mean_size": 3.9, "mean_absolute_difference_in_changes_between_members_as_percent_of_their_mean_size": 40.0}, "CCSD(T) on a cluster against r²SCAN+rVV10": {"on_each_member's_sign": {"agree": 2, "disagree": 0}, "on_each_pair's_order": {"agree": 0, "disagree": 0, "too_close_to_tell": 1}, "mean_difference": 0.215, "mean_absolute_difference_as_percent_of_the_mean_size": 28.1, "mean_absolute_difference_in_changes_between_members_as_percent_of_their_mean_size": 140.0}, "RPBE against r²SCAN+rVV10": {"on_each_member's_sign": {"agree": 2, "disagree": 0}, "on_each_pair's_order": {"agree": 1, "disagree": 0}, "mean_difference": 0.36, "mean_absolute_difference_as_percent_of_the_mean_size": 47.1, "mean_absolute_difference_in_changes_between_members_as_percent_of_their_mean_size": 120.0}, "ωB97M-V on a cluster against r²SCAN+rVV10": {"on_each_member's_sign": {"agree": 2, "disagree": 0}, "on_each_pair's_order": {"agree": 0, "disagree": 1}, "mean_difference": 0.08, "mean_absolute_difference_as_percent_of_the_mean_size": 10.5, "mean_absolute_difference_in_changes_between_members_as_percent_of_their_mean_size": 200.0}}}, {"quantity": "the adsorption energy, in eV", "methods_and_checks": ["Plane-wave PAW DFT on slabs in the DFT code, with no zero-point terms. A learned potential proposed the structures, r²SCAN+rVV10 converged them, and any other method is a single point on those. Where 17 saddles from the same search were set against experiments, mostly for small molecules on silicon and metals, r²SCAN+rVV10's energy from the gas was off by 0.38 eV on average (70% of their mean size), and too low in 16. Against seven measured activation energies of eliminations from silanes, halodisilanes and germanes in the gas, r²SCAN+rVV10 with zero-point terms was off by 0.18 eV on average (8%), and missed our mark on the changes between like reactions (0.28 eV off, or about 100% of their mean size). On those molecules ωB97M-V (7%) and CCSD(T) (5%) met our marks. The highest step of one atom's removal didn't predict the measured activation energies of eight whole etches of Si and SiO₂, and missed our mark. Three of those, all by halogens or their atoms, had a stage for which no path to a stable product was found, and the other five were off by 0.8 eV on average (about 80%). RPBE has no dispersion term, so can put a state that dispersion binds, as it does a large adsorbed molecule, far too high. The methods' agreement is therefore also counted without it. A value “on a cluster” is a hybrid's on the slab, corrected to the named method on a cluster that is cut from it, and so isn't independent of that hybrid's."], "members": [{"member": "1, (*Si)₂Si(OH)₂, bond to *Si (a back bond)", "r²SCAN+rVV10": -0.53, "CCSD(T) on a cluster": -0.46, "HSE06-D3(BJ)": -0.5, "rev-vdW-DF2": -0.5, "RPBE": -0.29, "ωB97M-V on a cluster": -0.48}, {"member": "2, (*Si)Si(OH)₃, bond to *Si (a back bond)", "note": "Earlier steps left its group in a pit, and the value includes the relief of any strain there.", "r²SCAN+rVV10": -0.55, "CCSD(T) on a cluster": -0.47, "HSE06-D3(BJ)": -0.51, "rev-vdW-DF2": -0.51, "RPBE": -0.29, "ωB97M-V on a cluster": -0.5}], "agreement": {"margin": 0.03, "all methods but CCSD(T) on a cluster and RPBE and ωB97M-V on a cluster": {"on_each_member's_sign": {"agree": 2, "disagree": 0}, "on_each_pair's_order": {"agree": 0, "disagree": 0, "too_close_to_tell": 1}}, "all methods": {"on_each_member's_sign": {"agree": 2, "disagree": 0}, "on_each_pair's_order": {"agree": 0, "disagree": 0, "too_close_to_tell": 1}}, "HSE06-D3(BJ) against r²SCAN+rVV10": {"on_each_member's_sign": {"agree": 2, "disagree": 0}, "on_each_pair's_order": {"agree": 0, "disagree": 0, "too_close_to_tell": 1}, "mean_difference": 0.035, "mean_absolute_difference_as_percent_of_the_mean_size": 6.5, "mean_absolute_difference_in_changes_between_members_as_percent_of_their_mean_size": null}, "rev-vdW-DF2 against r²SCAN+rVV10": {"on_each_member's_sign": {"agree": 2, "disagree": 0}, "on_each_pair's_order": {"agree": 0, "disagree": 0, "too_close_to_tell": 1}, "mean_difference": 0.035, "mean_absolute_difference_as_percent_of_the_mean_size": 6.5, "mean_absolute_difference_in_changes_between_members_as_percent_of_their_mean_size": null}, "CCSD(T) on a cluster against r²SCAN+rVV10": {"on_each_member's_sign": {"agree": 2, "disagree": 0}, "on_each_pair's_order": {"agree": 0, "disagree": 0, "too_close_to_tell": 1}, "mean_difference": 0.075, "mean_absolute_difference_as_percent_of_the_mean_size": 13.9, "mean_absolute_difference_in_changes_between_members_as_percent_of_their_mean_size": null}, "RPBE against r²SCAN+rVV10": {"on_each_member's_sign": {"agree": 2, "disagree": 0}, "on_each_pair's_order": {"agree": 0, "disagree": 0, "too_close_to_tell": 1}, "mean_difference": 0.25, "mean_absolute_difference_as_percent_of_the_mean_size": 46.3, "mean_absolute_difference_in_changes_between_members_as_percent_of_their_mean_size": null}, "ωB97M-V on a cluster against r²SCAN+rVV10": {"on_each_member's_sign": {"agree": 2, "disagree": 0}, "on_each_pair's_order": {"agree": 0, "disagree": 0, "too_close_to_tell": 1}, "mean_difference": 0.05, "mean_absolute_difference_as_percent_of_the_mean_size": 9.3, "mean_absolute_difference_in_changes_between_members_as_percent_of_their_mean_size": null}}}, {"quantity": "the reaction energy, in eV", "methods_and_checks": ["Plane-wave PAW DFT on slabs in the DFT code, with no zero-point terms. A learned potential proposed the structures, r²SCAN+rVV10 converged them, and any other method is a single point on those. Where 17 saddles from the same search were set against experiments, mostly for small molecules on silicon and metals, r²SCAN+rVV10's energy from the gas was off by 0.38 eV on average (70% of their mean size), and too low in 16. Against seven measured activation energies of eliminations from silanes, halodisilanes and germanes in the gas, r²SCAN+rVV10 with zero-point terms was off by 0.18 eV on average (8%), and missed our mark on the changes between like reactions (0.28 eV off, or about 100% of their mean size). On those molecules ωB97M-V (7%) and CCSD(T) (5%) met our marks. The highest step of one atom's removal didn't predict the measured activation energies of eight whole etches of Si and SiO₂, and missed our mark. Three of those, all by halogens or their atoms, had a stage for which no path to a stable product was found, and the other five were off by 0.8 eV on average (about 80%). RPBE has no dispersion term, so can put a state that dispersion binds, as it does a large adsorbed molecule, far too high. The methods' agreement is therefore also counted without it. A value “on a cluster” is a hybrid's on the slab, corrected to the named method on a cluster that is cut from it, and so isn't independent of that hybrid's."], "members": [{"member": "1, (*Si)₂Si(OH)₂, bond to *Si (a back bond)", "r²SCAN+rVV10": -1.24, "CCSD(T) on a cluster": -1.18, "HSE06-D3(BJ)": -1.02, "rev-vdW-DF2": -1.07, "RPBE": -0.76, "ωB97M-V on a cluster": -1.26}, {"member": "2, (*Si)Si(OH)₃, bond to *Si (a back bond)", "note": "Earlier steps left its group in a pit, and the value includes the relief of any strain there.", "r²SCAN+rVV10": -1.84, "CCSD(T) on a cluster": -1.87, "HSE06-D3(BJ)": -1.62, "rev-vdW-DF2": -1.68, "RPBE": -2.27, "ωB97M-V on a cluster": -1.86}], "agreement": {"margin": 0.03, "all methods but CCSD(T) on a cluster and RPBE and ωB97M-V on a cluster": {"on_each_member's_sign": {"agree": 2, "disagree": 0}, "on_each_pair's_order": {"agree": 1, "disagree": 0}}, "all methods": {"on_each_member's_sign": {"agree": 2, "disagree": 0}, "on_each_pair's_order": {"agree": 1, "disagree": 0}}, "HSE06-D3(BJ) against r²SCAN+rVV10": {"on_each_member's_sign": {"agree": 2, "disagree": 0}, "on_each_pair's_order": {"agree": 1, "disagree": 0}, "mean_difference": 0.22, "mean_absolute_difference_as_percent_of_the_mean_size": 14.3, "mean_absolute_difference_in_changes_between_members_as_percent_of_their_mean_size": 0.0}, "rev-vdW-DF2 against r²SCAN+rVV10": {"on_each_member's_sign": {"agree": 2, "disagree": 0}, "on_each_pair's_order": {"agree": 1, "disagree": 0}, "mean_difference": 0.165, "mean_absolute_difference_as_percent_of_the_mean_size": 10.7, "mean_absolute_difference_in_changes_between_members_as_percent_of_their_mean_size": 1.7}, "CCSD(T) on a cluster against r²SCAN+rVV10": {"on_each_member's_sign": {"agree": 2, "disagree": 0}, "on_each_pair's_order": {"agree": 1, "disagree": 0}, "mean_difference": 0.015, "mean_absolute_difference_as_percent_of_the_mean_size": 2.9, "mean_absolute_difference_in_changes_between_members_as_percent_of_their_mean_size": 15.0}, "RPBE against r²SCAN+rVV10": {"on_each_member's_sign": {"agree": 2, "disagree": 0}, "on_each_pair's_order": {"agree": 1, "disagree": 0}, "mean_difference": 0.025, "mean_absolute_difference_as_percent_of_the_mean_size": 29.5, "mean_absolute_difference_in_changes_between_members_as_percent_of_their_mean_size": 151.7}, "ωB97M-V on a cluster against r²SCAN+rVV10": {"on_each_member's_sign": {"agree": 2, "disagree": 0}, "on_each_pair's_order": {"agree": 1, "disagree": 0}, "mean_difference": -0.02, "mean_absolute_difference_as_percent_of_the_mean_size": 1.3, "mean_absolute_difference_in_changes_between_members_as_percent_of_their_mean_size": 0.0}}}]}